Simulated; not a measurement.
{"formula": "ScCuIn2", "space_group": "Cmcm", "property": "electric field gradients and quadrupole couplings", "method": {"name": "r²SCAN", "program": "dft", "known_error": "In our tests on 74 crystals, 83 quadrupole couplings of various elements lay typically 10% from the measured ones, and within 25% four times in five, though small ones can be far off."}, "notes": ["The gradients are for atoms at rest. Vzz is the tensor's principal value of largest size. A coupling is the size of eQVzz/h, for the isotope's tabulated quadrupole moment Q (Stone, IAEA, INDC(NDS)-0833, 2021).", "Spin–orbit coupling is left out, which can move the gradients at and beside In. In our tests it moved some heavy elements' by next to nothing, and Bi's in Bi₂Se₃ by over half."], "caution": "Some of these results are doubtful; see the notes after them.", "values": {"sites": {"Sc": {"Vzz_1e21_V_per_m2": 0.63, "asymmetry": 0.87, "isotope": "45Sc", "quadrupole_coupling_size_MHz": 3.35, "highest_NQR_line_MHz": 0.659}, "Cu": {"Vzz_1e21_V_per_m2": 1.9, "asymmetry": 0.71, "Vzz_axis": "along c", "isotope": "63Cu", "quadrupole_coupling_size_MHz": 10.1, "highest_NQR_line_MHz": 5.45}, "In": {"Vzz_1e21_V_per_m2": 7.7, "asymmetry": 0.09, "isotope": "115In", "quadrupole_coupling_size_MHz": 144, "highest_NQR_line_MHz": 23.9}}}, "structure": {"cell": {"a": 4.257, "b": 10.368, "c": 7.146}, "sites": [["Sc", "4c", 0, 0.0729, 0.25], ["Cu", "4c", 0, 0.7912, 0.25], ["In", "8f", 0, 0.364, 0.0456]], "relaxed_in": "r²SCAN", "starting_structure": "a calculated one from the Alexandria database"}, "ground_state": {"method": "r²SCAN", "program": "dft", "energy_above_hull_meV_per_atom": 58, "magnetic_order": "none"}, "notes_on_the_results": {"notes": ["By Löwdin's projections, Cu's d orbitals hold 9.72 electrons, and dxy + dx²−y² − (dxz + dyz)/2 − dz² is 0.00, with z along the axis of Vzz. These counts move charge from anions to cations, so they compare only between sites with like neighbours, and to about 0.03 electron. A positive imbalance makes Vzz more positive, but uneven p orbitals, which aren't counted, often outweigh it.", "At Sc and In, a coarser mesh of k-points may change the gradient by up to a quarter, or by 0.04 × 10²¹ V/m² where it is small.", "Where the asymmetry is near 1, Vzz's sign and axis say little.", "The remaining notes are on the crystal's structure and ground state.", "Another structure of this formula, one from Alexandria in space group I4/mmm, lies 47 meV per atom below the crystal."]}, "run_times": {"this_property": ["r²SCAN single point with electric field gradients, 2 runs (8 atoms): 17 s (1,344 k-points) and 35 s (2,700 k-points) on 16 vCPUs (Intel Xeon).", "r²SCAN single point (8 atoms, 576 k-points): 50 s on 4 vCPUs (Intel Xeon).", "Together these used 17 vCPU-minutes."]}}